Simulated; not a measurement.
{"formula": "FeSi2", "space_group": "P4/mmm", "property": "phonon-limited electrical resistivity", "method": {"name": "An attempt at harmonic phonons and their coupling to each spin's electrons by linear response in PBEsol, without spin–orbit coupling", "program": "dft", "known_error": "It leaves out magnons and disorder of the spins, and in our tests it gave 0.24 to 0.79 times the measured resistivities of seven magnets that are ordered at 300 K, and Fe's current a polarisation of 21%, against 77% measured in a film (arXiv:2412.20531)."}, "notes": ["It's in PBEsol since the DFT code's linear response in r²SCAN doesn't take magnets.", "The remaining notes are on the crystal's structure and ground state.", "A real form can lie above another if it is made at high pressure or temperature. DFT can also misrank two forms, as r²SCAN puts rutile above anatase, and hcp Co above bcc.", "r²SCAN puts the magnetic metals Cr, Fe and Co too low in energy beside many of their compounds, so one that has been made can seem unstable, most of all where that element is among its competing phases."], "caution": "The crystal's structure or ground state is in some doubt; see the notes after the results.", "structure": {"cell": {"a": 2.684, "c": 5.102}, "sites": [["Fe", "1a", 0, 0, 0], ["Si", "2h", 0.5, 0.5, 0.2708]], "relaxed_in": "r²SCAN", "starting_structure": "a calculated one from the Materials Project"}, "values": {"resistivity_300K_microohm_cm": null}, "ground_state": {"method": "r²SCAN", "program": "dft", "energy_above_hull_meV_per_atom": 71, "magnetic_order": "ferromagnetic", "kind_of_order_is_decided_in_this_method": false}, "notes_on_the_results": {"notes": ["No value is given. PBEsol loses its moments, so the response would be of another state than the ground state's. Either state may be the real one.", "The remaining notes are on the crystal's structure and ground state.", "The crystal lies 71 meV per atom above another structure of this formula, a measured one (COD 2106045) in space group Cmce.", "The magnetic order is undecided, since the lowest states are too close to rank with confidence. DFT often gives a metal weak moments that the real one lacks, so this one's may not be real."]}, "run_times": {"this_property": ["PBEsol single point (3 atoms, 216 k-points, spin-polarised): 5 s on 4 vCPUs (AMD EPYC).", "PBEsol relaxation, 2 runs (3 atoms, 6 steps): 6 s (980 k-points) and 16 s (5,776 k-points) on 4 vCPUs (AMD EPYC).", "PBEsol relaxation (3 atoms, 5,776 k-points, spin-polarised, 2 steps): 9 s on 16 vCPUs (AMD EPYC).", "Together these used 4.2 vCPU-minutes."]}}